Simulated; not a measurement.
{"formula": "EuTe", "space_group": "Fm-3m", "property": "the optical frequencies, with the atoms that move in each", "method": {"name": "lattice dynamics at Γ, starting from the crystal as relaxed in RPBE", "program": "our DFT code", "run_in": "RPBE", "as_run": ["Our DFT code calculated the vibrations at Γ by perturbation theory in RPBE, for the relaxed crystal, in its magnetic order."], "in_general": "The harmonic frequencies at the zone centre of the primitive cell are calculated in the ground state's own method and magnetic order, for a metal or an insulator. They leave out the longitudinal shift, anharmonicity and the rest of the zone, so they can't show that a crystal is stable. Against 15 or more crystals' measurements, r²SCAN's and HSE06's highest frequency was typically 2 or 3% off, more if soft. Our DFT code gives the force constants, or VASP the forces on displaced atoms, from which our own scripts take them. The scripts impose the crystal's symmetry and the acoustic sum rule, and find the modes.", "caveats": ["The ground state's runs didn't search the filling of the open d or f shell, so a state of lower energy, perhaps with a gap, may have been missed."]}, "notes": ["Our DFT code calculated the vibrations at Γ by perturbation theory in RPBE, for the relaxed crystal, in its magnetic order."], "structure": {"cell": {"a": 6.658}, "sites": [["Eu", "4a", 0, 0, 0], ["Te", "4b", 0.5, 0.5, 0.5]], "relaxed_in": "RPBE", "starting_structure": "a measured one from the Crystallography Open Database"}, "values": {"lowest_optical_vibration_at_Γ_in_cm⁻¹": 98, "highest_vibration_at_Γ_without_the_longitudinal_shift_in_cm⁻¹": 98}, "notes_on_the_results": {"notes": ["Optical vibrations at Γ in cm⁻¹: 98 (×3). Its kinetic energy is 54% Te and 46% Eu.", "Each element's frequency in cm⁻¹, if one of its atoms moved in every primitive cell, all in step, with the other atoms held, as a root mean square over sites and directions: Eu 66 and Te 72. The root mean square of all the frequencies at Γ, with the three acoustic ones as zero, is 69 cm⁻¹."]}, "run_times": {"this_calculation": ["Our DFT code, RPBE DFPT Γ-point phonons with their ground state (2 atoms, 14×14×14 k-mesh, spin-polarised): 24 s on 16 vCPUs (Intel Xeon)."]}}